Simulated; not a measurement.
{"formula": "Sr3LaCr2Mo2O12", "space_group": "Pm", "property": "effective masses", "method": {"name": "r²SCAN+U without spin–orbit coupling or phonons, as the bare bands' conductivity masses, averaged over each edge's carriers at 300 K", "program": "The DFT code and BoltzTraP2 26.3.1", "known_error": "We have no test on magnets, whose masses depend strongly on the functional and the U."}, "notes": ["A carrier's mass is the harmonic mean over directions.", "The distance to the next band is the least at one k-point, among the states within 0.1 eV of the edge.", "A density-of-states mass is that of one band with both spins which would hold as many carriers.", "The moments are held in their order, which a real crystal may have lost at 300 K. Another order, even of nearly the same energy, can halve or double a heavy mass.", "The calculated cell is nearly 2 copies of a smaller one. That folds the bands, so the next band can be the same one, brought from another wavevector.", "These masses can depend strongly on the U, and with the same U two codes differed by a quarter in one of our tests. Real carriers in such a crystal may hop as small polarons, which are left out.", "The remaining notes are on the crystal's structure and ground state.", "The gap in r²SCAN+U may be too narrow, but a U on Mo or W can also open a gap in a crystal that is really a metal.", "r²SCAN+U can choose the wrong magnetic order, or give one to a crystal that really has none."], "caution": "Some of these results are doubtful; see the notes after them.", "values": {"electron_mass_mₑ": 0.86, "electron_masses_by_direction_mₑ": {"at 9° from [101]": 0.74, "along b": 0.81, "at 9° from [10−1]": 1.1}, "electron_density_of_states_mass_mₑ": 0.53, "effective_density_of_conduction_states_at_300_K_per_cm3": 9.7e+18, "distance_to_the_next_conduction_band_of_its_spin_eV": 0.56, "distance_to_the_conduction_bottom_of_the_other_spin_eV": 0.95, "hole_mass_mₑ": 2.2, "hole_masses_by_direction_mₑ": {"along b": 1.3, "along a": 1.6, "along c": 28}, "hole_density_of_states_mass_mₑ": 2.2, "effective_density_of_valence_states_at_300_K_per_cm3": 8.4e+19, "distance_to_the_next_valence_band_of_its_spin_eV": 0.01, "distance_to_the_valence_top_of_the_other_spin_eV": 0.8}, "structure": {"cell": {"a": 5.616, "b": 5.566, "c": 7.787, "beta": 90.37}, "sites": [["Sr", "1a", 0, 0, 0], ["Sr", "1a", 0.0051, 0, 0.497], ["Sr", "1b", 0.4949, 0.5, 0.499], ["La", "1b", 0.5036, 0.5, 0.0006], ["Cr", "1a", 0.5002, 0, 0.2483], ["Cr", "1b", 1.0001, 0.5, 0.7491], ["Mo", "1a", 0.4987, 0, 0.7469], ["Mo", "1b", 1.0013, 0.5, 0.2511], ["O", "1a", 0.4535, 0, 0.994], ["O", "1a", 0.5491, 0, 0.5062], ["O", "1b", 0.0713, 0.5, 0.9954], ["O", "1b", 0.9412, 0.5, 0.5038], ["O", "2c", 0.251, 0.2509, 0.7239], ["O", "2c", 0.2564, 0.249, 0.2719], ["O", "2c", 0.7419, 0.2516, 0.2174], ["O", "2c", 0.7448, 0.2557, 0.7851]], "relaxed_in": "r²SCAN+U (U = 1 eV on Cr and 2.7 eV on Mo)", "starting_structure": "a calculated one from the Materials Project"}, "ground_state": {"method": "r²SCAN+U", "program": "dft", "energy_above_hull_meV_per_atom": 15, "magnetic_order": "ferrimagnetic"}, "notes_on_the_results": {"notes": ["The real crystal may be a metal, without these band edges."]}, "run_times": {"this_property": ["r²SCAN+U single point with band energies, 5 runs (20 atoms, 150 k-points, spin-polarised): from 29 s (bands at 67 k-points) to 92 s (bands at 297 k-points) on 16 vCPUs (AMD EPYC), summing to 5.7 min.", "BoltzTraP2, band interpolation and Boltzmann transport (20 atoms, 4 bands, 586 irreducible k-points): 6 s on 4 vCPUs (AMD EPYC).", "Together these used 91 vCPU-minutes."]}}